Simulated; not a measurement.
{"formula": "AgGa9Al2", "space_group": "C2/m", "property": "Bader charges", "method": {"name": "r²SCAN, with Bader's analysis of the density", "program": "our DFT code", "known_error": "In our tests on over 100 crystals, our DFT code's and VASP's mean charges of an element differed by 0.01 e in the median, and by about 0.3 e at most, in perchlorates, where our DFT code's match a calculation with all the electrons."}, "notes": ["Sites are numbered by element in the order of the structure's list, and are given only where an element's atoms differ by 0.05 e or more.", "A Bader charge is not an oxidation state: in a salt it's usually smaller, and in an alloy it also counts how the atoms share the space.", "Our own script averages the atoms' charges, and gives any maximum of the density on a bond between two like atoms of a non-metal or metalloid to those atoms.", "Electrons between the atoms, as in an electride, count as an atom's unless the density has a maximum there."], "structure": {"cell": {"a": 8.455, "b": 6.504, "c": 8.159, "beta": 106.11}, "sites": [["Ag", "2a", 0, 0, 0], ["Ga", "2b", 0, 0.5, 0], ["Ga", "4f", 0.25, 0.25, 0.5], ["Ga", "4i", 0.5012, 0, 0.3347], ["Ga", "8j", 0.2505, 0.2488, 0.1668], ["Al", "4i", 0.0021, 0, 0.3318]], "relaxed_in": "r²SCAN", "starting_structure": "a calculated one from the Alexandria database"}, "values": {"mean_charges_e": {"Ag": -0.55, "Ga": -0.11, "Al": 0.78}, "charges_of_unlike_sites_e": {"Ga1": 0.02, "Ga2": -0.31, "Ga3": -0.01, "Ga4": -0.1}, "mean_basin_volumes_Å3": {"Ag": 21.0, "Ga": 18.5, "Al": 14.1}}, "ground_state": {"method": "r²SCAN", "program": "our DFT code", "energy_above_hull_meV_per_atom": 120, "magnetic_order": "none"}, "run_times": {"this_property": ["Our DFT code, r²SCAN single point with Bader charges (12 atoms, 432 k-points): 11 s on 16 vCPUs (AMD EPYC)."]}}